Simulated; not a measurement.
{"formula": "Sr2ZnS3", "space_group": "Pnma", "property": "point defect", "of": {"defect": "La on Sr's site", "site": ["Sr", "4c", 0.0804, 0.25, 0.2149]}, "method": {"name": "DD-RSH-CAM supercell at one k-point, with the atoms held where r²SCAN left them after a search in PBEsol, and corrected for its size", "program": "VASP 6.6.1, with our DFT code for the band gap and the permittivities, and pydefect 0.10.1 for the correction", "known_error": "Seventeen donors' levels were 0.19 eV from measured ones on average, but the six deeper than 0.1 eV were 0.4 off and the worst 1.7."}, "notes": ["Charges from +1 to −1 were calculated, in a supercell of 96 atoms whose images lie 11.8 Å apart. There, at one mean-value k-point, away from Γ, VASP relaxed eleven defect structures with PBEsol, and then, with r²SCAN, the best at each charge that the defect held. A relaxation stops, often at its first step in the second functional, once it is predicted to gain under 4 meV more in the first or 8 meV in the second, and that gain is counted. One that runs out of steps may have up to 50 meV left. The size correction (after Kumagai and Oba) uses a static permittivity of 11.5 to 12.2 by axis. Of two sites it is on the one that is lowest at a charge of +1, by 0.16 eV in PBEsol. Its other charges were started only there, and on another site its levels may differ.", "VASP then ran DD-RSH-CAM on three of the defect's structures and on the perfect cell, with the atoms held. Those are the states that were stable in r²SCAN or might become so, with any other spin that lay lowest in PBEsol but that neither of the two could hold, and the hybrid hasn't tested any other charge. The valence-band top is the perfect cell's highest level, moved by r²SCAN's step from its k-point to the true top, and the gap of 4.1 eV is DD-RSH-CAM's by our DFT code. DD-RSH-CAM's share of exact exchange falls from 100% at short range to 21% at long range, which is the inverse of the crystal's electronic permittivity, and is half way between at 0.4 Å.", "Only the nearest neighbours are listed, so longer bonds may be left out.", "The remaining notes are on the crystal's structure and ground state.", "The gap in r²SCAN is typically 20 to 30% too narrow, by our tests."], "caution": "Some of these results are doubtful; see the notes after them.", "structure": {"cell": {"a": 8.481, "b": 4.072, "c": 16.438}, "sites": [["Sr", "4c", 0.0804, 0.25, 0.2149], ["Sr", "4c", 0.2424, 0.25, 0.9579], ["Zn", "4c", 0.128, 0.25, 0.6338], ["S", "4c", 0.0061, 0.25, 0.4006], ["S", "4c", 0.1812, 0.25, 0.7737], ["S", "4c", 0.3737, 0.25, 0.5719]], "relaxed_in": "r²SCAN", "starting_structure": "a calculated one from the Materials Project"}, "values": {"host_band_gap_eV": 4.07, "stable_charges": null, "transition_levels": [{"charges": "+1/0", "above_valence_band_eV": null, "below_conduction_band_eV": null}]}, "ground_state": {"method": "r²SCAN", "program": "our DFT code", "energy_above_hull_meV_per_atom": 36, "magnetic_order": "none"}, "notes_on_the_results": {"notes": ["The study in r²SCAN has these doubts. At a charge of 0 the electron settles on La, whose empty 4f levels r²SCAN puts too low, so that charge's energy and levels aren't settled. The hybrid ran only on its structures, so a level beside a charge of 0 isn't settled here either.", "As the Fermi level rises through the gap, the defect's charge seems to go from +1 to 0. (+1/0) isn't settled, and came out 3.63 eV above the valence-band top and 0.43 eV below the conduction-band bottom. No negative state was found to be stable in the gap (but no starting structure put a second electron into the first one's distortion).", "Counting from the valence-band top, the study from r²SCAN's energies, in HSE06's gap of 3.4 eV, has (+1/0) at 3.03 eV. That puts (+1/0) 0.35 eV below HSE06's conduction-band bottom. That study's energy at a charge of 0 isn't plain r²SCAN's, whose self-interaction tends to spread a carrier. The trapped electron's energy is taken from its orbital, as calculated in the same structure without that carrier. Not all of that study's levels are settled.", "At a charge of +1, it has 7 S at 2.96 to 3.06 Å and 4 Zn at 3.47 to 3.70 Å, where Sr had 7 S at 3.02 to 3.13 Å and 4 Zn at 3.47 to 3.67 Å. At a charge of 0, with one unpaired electron and 38% of the atoms' spin on one La, it has 7 S at 2.97 to 3.06 Å and 4 Zn at 3.50 to 3.66 Å, where Sr had 7 S at 3.02 to 3.13 Å and 4 Zn at 3.47 to 3.67 Å.", "With self-interaction taken out, the study in r²SCAN traps an electron 0.35 eV from the conduction-band bottom, at a charge of 0. Methods can differ by half an eV or more on such a carrier, even on one structure.", "Where La has a partly filled d or f shell, its levels are less sure, since its structures and spins come from semilocal functionals, and a hybrid too can misplace such a shell. At a charge of −1 the extra electrons spread widely from each of the search's usual starting structures that settled in PBEsol, whose conduction band lies too low. So four distorted starting structures were relaxed again at a k-point where that band lies 0.47 eV higher. None gave a settled structure with those electrons localised in the gap. A DX centre isn't ruled out."]}, "run_times": {"this_property": ["Our DFT code, r²SCAN DFPT permittivity and Born charges with their ground state (24 atoms, 30 k-points, further k-points of its own for the field's response): 67 s on 16 vCPUs (AMD EPYC).", "Our DFT code, RPA@r²SCAN dielectric matrix at one q-point with its ground state (24 atoms, 2 k-points, 2,368 empty bands, 100 eV screening cutoff): 2.5 min on 16 vCPUs (AMD EPYC).", "Our DFT code, DD-RSH-CAM single point (24 atoms, 24 k-points): 1.7 min on 32 vCPUs (AMD EPYC).", "Our DFT code, r²SCAN single point (24 atoms, 16 k-points): 11 s on 4 vCPUs (AMD EPYC 9R45).", "Our DFT code, HSE06 single point (24 atoms, 24 k-points): 1.8 min on 32 vCPUs (AMD EPYC).", "Our DFT code, r²SCAN single point with band energies (24 atoms, 32 k-points, bands at 4 k-points): 33 s on 4 vCPUs (AMD EPYC).", "Our DFT code, r²SCAN DFPT Γ-point phonons, permittivity and Born charges with their ground state (24 atoms, 30 k-points, further k-points of its own for the field's response): 2.3 min on 16 vCPUs (AMD EPYC).", "pydefect, finite-size charge corrections, 20 runs: 2 to 5 s each on 4 vCPUs, summing to 56 s.", "Its runs, timed or not, include those on the perfect crystal, and the semilocal search for the defect's structures."]}}